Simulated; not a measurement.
{"material": "Ru(0001) on YTaO₄(−111) (M′-fergusonite structure)", "family": "metal films on oxides and halides", "design": {"metal": "Ru(0001)", "substrate": "YTaO4(-111)"}, "interface": "Ru(0001) on YTaO₄(−111) (M′-fergusonite structure)", "metal_structure": "hcp", "model": "A clean film on a clean face, at 0 K. It is strained to a common cell with at least six of its atoms to a layer, and never to a smaller one or a multiple of that, even where the two lattices match, so it usually meets the face at many different sites. The work of adhesion is the work to part them, or twice the metal's surface energy if that is less. The contact angle follows from it by the Young–Dupré equation.", "method": "r²SCAN+rVV10 with PAW at 450 eV, in the DFT code. The learned potential PET-MAD searched for the face's reconstruction and the film's placing, and DFT relaxed the lowest that it found, with the ceramic's lower half held and the film's outer layers rigid. There is no dipole correction. Each material's crystal and surface energy, and an insulator's band edges, were calculated once beforehand, and aren't among this design's timed runs.", "check_against_measurements": {"summary": "The work of adhesion was compared with published wetting, mostly read at second hand (Harding 1970, Ogino 1973, Li 1992, Gladkikh 2015, and others). Nearly all is of liquid drops, whose works were divided by 0.78, the median ratio of the liquids' measured tensions to the calculated surface energies. On 46 pairs, changes were 0.73 J/m² off, against 0.84 for predicting none, but changes of substrate alone were no better than predicting none, and Fe, Co and Ni on silica came out about 1 J/m² too low. So the least change is supported only for a change of metal. A single contact angle, fitted to all pairs, does better, at 0.60. Pairs that reacted in the laboratory were left out, though some are allowed here, such as Ti on MgO. The angle was not scored, and the height and the barrier are unchecked. Three pairs that were found later, on Y₂O₃ and BaTiO₃, were missed by 0.4 to 0.6 J/m², and leave those figures nearly as they are. Only 16 of the listed crystals were compared, so the rest are unchecked, as are films of Sb, Bi and compounds.", "properties": {"work of adhesion": {"bar": "missed, with an error in a change of 0.73 J/m² where at most 0.45 was allowed, and 73% of signs right where 80% were needed", "least_change_taken_as_resolved": "0.8 J/m²"}}, "failed": {"a work of adhesion's change between two substrates": "an error in a change of 0.68 J/m², against a bar of 0.45 and 0.60 for predicting no change"}}, "warnings": ["There is no Hubbard U, and no spin unless the metal is a magnet, so electrons that pass to the oxide's cations are poorly described."], "work_of_adhesion_J_per_m2": 1.25, "work_to_part_J_per_m2": 1.25, "work_to_part_before_sides_relax_J_per_m2": 1.85, "work_to_part_by_PET_MAD_J_per_m2": 0.72, "given_back_as_sides_relax_J_per_m2": {"film": 0.09, "ceramic": 0.51}, "contact_angle_degrees": 128, "metal_surface_energy_J_per_m2": 3.24, "ceramic_surface_energy_mean_of_both_faces_J_per_m2": 1.17, "first_layer_above_highest_ceramic_atom_angstrom": 1.85, "first_layer_to_nearest_ceramic_atom": {"Ru–O": {"least_angstrom": 2.05, "mean_angstrom": 2.59, "film_atoms": 15, "film_atoms_near_the_least": 7, "near_means_within_angstrom": 0.35}, "Ru–Ta": {"least_angstrom": 2.85, "mean_angstrom": 3.54, "film_atoms": 15, "film_atoms_near_the_least": 4, "near_means_within_angstrom": 0.35}, "Ru–Y": {"least_angstrom": 3.07, "mean_angstrom": 3.59, "film_atoms": 15, "film_atoms_near_the_least": 5, "near_means_within_angstrom": 0.35}}, "in_the_top_angstrom_of_a_cell_of_the_bare_face": "4 O", "area_angstrom2": 92.4, "film_principal_strains": [0.0455, -0.0636], "angle_as_laid_between_film_shortest_in_plane_bond_and_face_shortest_repeat_degrees": 0.0, "k_mesh": [4, 2, 1], "electron_barrier_with_HSE06_edges_eV": 1.96, "ceramic_HSE06_gap_on_its_mesh_eV": 5.75, "barrier_range_over_the_middle_atoms_eV": 0.38, "barrier_definition": "The bulk's HSE06 conduction edge, lined up on the electrostatic potential at the slab's middle atoms, less the slab's r²SCAN+rVV10 Fermi level. The range is the span of those atoms' line-ups. That span is between single sites of a thin, relaxed slab, and isn't the mean's error. In 173 test designs the innermost atoms alone moved the mean by at most about 0.25 eV.", "bulk_HSE06_and_r2SCAN_edges_seconds_on_16_CPUs": 59, "crystals": ["YTaO₄ is indexed in P2/c, with a = 5.103 Å, b = 5.430 Å, c = 5.291 Å, β = 96.4°, as DFT relaxed it. It started from the Crystallography Open Database's entry 1535553, which PET-MAD relaxed first."], "structure_relaxed_by_PET_MAD": {"cell_angstrom": [[-3.605, 6.67, 0.0], [-10.249, -6.67, 0.0], [0.0, 0.0, 27.878]], "elements": ["O", "O", "O", "O", "O", "O", "O", "O", "Ta", "Ta", "Y", "Y", "Y", "Y", "Ta", "Ta", "O", "O", "O", "O", "O", "O", "O", "O", "O", "O", "O", "O", "O", "O", "O", "O", "Ta", "Ta", "Y", "Y", "Y", "Y", "Ta", "Ta", "O", "O", "O", "O", "O", "O", "O", "O", "O", "O", "O", "O", "O", "O", "O", "O", "Ta", "Ta", "Y", "Y", "Y", "Y", "Ta", "Ta", "O", "O", "O", "O", "O", "O", "O", "O", "Ru", "Ru", "Ru", "Ru", "Ru", "Ru", "Ru", "Ru", "Ru", "Ru", "Ru", "Ru", "Ru", "Ru", "Ru", "Ru", "Ru", "Ru", "Ru", "Ru", "Ru", "Ru", "Ru", "Ru", "Ru", "Ru", "Ru", "Ru", "Ru", "Ru", "Ru", "Ru", "Ru", "Ru", "Ru", "Ru", "Ru", "Ru", "Ru", "Ru", "Ru", "Ru", "Ru", "Ru", "Ru", "Ru", "Ru", "Ru", "Ru", "Ru", "Ru", "Ru", "Ru", "Ru", "Ru", "Ru", "Ru", "Ru", "Ru", "Ru"], "positions_angstrom": [[-11.692, -0.645, 5.5], [-4.765, -0.645, 5.5], [-7.869, -0.242, 5.918], [-0.942, -0.242, 5.918], [-2.446, 2.156, 5.817], [-9.373, 2.156, 5.817], [-9.894, -4.074, 6.27], [-6.572, 2.596, 6.27], [-13.033, -1.29, 6.612], [-6.106, -1.29, 6.612], [-4.472, 1.751, 6.638], [-7.794, -4.919, 6.638], [-9.635, -1.751, 6.705], [-2.708, -1.751, 6.705], [-1.087, 1.455, 6.784], [-8.015, 1.455, 6.784], [-4.202, 4.014, 6.606], [-7.524, -2.656, 6.606], [-11.722, -2.226, 7.593], [-4.795, -2.226, 7.593], [-6.146, 0.296, 7.666], [-13.073, 0.296, 7.666], [-2.836, 0.344, 7.735], [-9.763, 0.344, 7.735], [-1.162, 1.886, 8.756], [-8.089, 1.886, 8.756], [-4.503, 2.093, 8.892], [-7.825, -4.577, 8.892], [-9.31, -2.197, 8.924], [-5.988, 4.472, 8.924], [-3.275, 4.917, 9.601], [-6.598, -1.752, 9.601], [-2.845, 0.858, 9.661], [-9.772, 0.858, 9.661], [-11.433, -2.648, 9.783], [-4.506, -2.648, 9.783], [-6.309, 0.554, 9.878], [-9.631, -6.116, 9.878], [-4.644, 3.726, 9.986], [-7.959, -2.945, 9.964], [-11.142, -0.334, 10.106], [-4.208, -0.337, 10.077], [-1.483, 0.114, 10.745], [-8.416, 0.102, 10.727], [-2.958, 2.523, 10.766], [-9.883, 2.507, 10.751], [-9.724, -4.039, 10.892], [-6.388, 2.67, 10.865], [-4.75, 4.178, 11.929], [-8.078, -2.501, 11.86], [-11.467, -2.354, 12.176], [-4.576, -2.33, 12.104], [-5.963, 0.149, 12.18], [-12.915, 0.06, 12.269], [-3.316, 0.563, 12.923], [-10.264, 0.502, 13.042], [-9.762, -3.554, 12.799], [-6.547, 3.14, 12.762], [-8.095, -0.388, 12.943], [-1.191, -0.374, 12.984], [-3.056, 2.813, 13.044], [-6.351, -3.827, 12.994], [-11.614, -0.774, 13.335], [-4.707, -0.687, 13.293], [-11.151, -4.71, 13.376], [-7.902, 1.926, 13.208], [-5.23, 2.449, 13.901], [-8.384, -4.27, 13.829], [-9.661, -1.884, 13.816], [-2.963, -1.84, 13.817], [-13.305, -1.798, 14.131], [-6.426, -1.735, 13.876], [-10.318, 0.305, 15.955], [-11.594, 2.47, 15.91], [-13.136, 0.288, 16.022], [-14.619, -1.953, 16.022], [-12.816, 4.74, 15.919], [-14.387, 2.45, 15.956], [-15.873, 0.272, 16.059], [-17.35, -1.946, 15.884], [-19.009, -4.22, 15.998], [-15.584, 4.699, 15.899], [-17.087, 2.429, 16.129], [-18.673, 0.218, 15.995], [-20.214, -1.95, 15.899], [-19.759, 2.453, 15.957], [-21.426, 0.283, 16.049], [-10.192, 1.795, 18.051], [-11.382, 4.009, 17.992], [-12.934, 1.797, 18.057], [-14.505, -0.452, 18.108], [-12.593, 6.225, 18.068], [-14.153, 4.008, 18.012], [-15.669, 1.792, 18.132], [-17.294, -0.464, 18.08], [-18.83, -2.66, 18.02], [-11.726, -0.446, 18.058], [-16.906, 4.01, 18.144], [-18.512, 1.762, 18.136], [-20.043, -0.467, 18.079], [-16.083, -2.674, 18.038], [-21.204, 1.801, 18.096], [-10.312, 0.272, 20.25], [-11.513, 2.495, 20.25], [-13.082, 0.272, 20.25], [-14.652, -1.951, 20.25], [-12.715, 4.718, 20.25], [-14.284, 2.495, 20.25], [-15.853, 0.272, 20.25], [-17.422, -1.951, 20.25], [-18.992, -4.175, 20.25], [-15.486, 4.718, 20.25], [-17.055, 2.495, 20.25], [-18.624, 0.272, 20.25], [-20.193, -1.951, 20.25], [-19.826, 2.495, 20.25], [-21.395, 0.272, 20.25], [-10.189, 1.754, 22.378], [-11.391, 3.977, 22.378], [-12.96, 1.754, 22.378], [-14.529, -0.469, 22.378], [-12.592, 6.2, 22.378], [-14.162, 3.977, 22.378], [-15.731, 1.754, 22.378], [-17.3, -0.469, 22.378], [-18.869, -2.692, 22.378], [-11.758, -0.469, 22.378], [-16.932, 3.977, 22.378], [-18.502, 1.754, 22.378], [-20.071, -0.469, 22.378], [-16.098, -2.692, 22.378], [-21.273, 1.754, 22.378]]}, "structure_relaxed_by_DFT": {"cell_angstrom": [[-3.605, 6.67, 0.0], [-10.249, -6.67, 0.0], [0.0, 0.0, 27.878]], "elements": ["O", "O", "O", "O", "O", "O", "O", "O", "Ta", "Ta", "Y", "Y", "Y", "Y", "Ta", "Ta", "O", "O", "O", "O", "O", "O", "O", "O", "O", "O", "O", "O", "O", "O", "O", "O", "Ta", "Ta", "Y", "Y", "Y", "Y", "Ta", "Ta", "O", "O", "O", "O", "O", "O", "O", "O", "O", "O", "O", "O", "O", "O", "O", "O", "Ta", "Ta", "Y", "Y", "Y", "Y", "Ta", "Ta", "O", "O", "O", "O", "O", "O", "O", "O", "Ru", "Ru", "Ru", "Ru", "Ru", "Ru", "Ru", "Ru", "Ru", "Ru", "Ru", "Ru", "Ru", "Ru", "Ru", "Ru", "Ru", "Ru", "Ru", "Ru", "Ru", "Ru", "Ru", "Ru", "Ru", "Ru", "Ru", "Ru", "Ru", "Ru", "Ru", "Ru", "Ru", "Ru", "Ru", "Ru", "Ru", "Ru", "Ru", "Ru", "Ru", "Ru", "Ru", "Ru", "Ru", "Ru", "Ru", "Ru", "Ru", "Ru", "Ru", "Ru", "Ru", "Ru", "Ru", "Ru", "Ru", "Ru", "Ru", "Ru"], "positions_angstrom": [[-11.692, -0.645, 5.5], [-4.765, -0.645, 5.5], [-7.869, -0.242, 5.918], [-0.942, -0.242, 5.918], [-2.446, 2.156, 5.817], [-9.373, 2.156, 5.817], [-9.894, -4.074, 6.27], [-6.572, 2.596, 6.27], [-13.033, -1.29, 6.612], [-6.106, -1.29, 6.612], [-4.472, 1.751, 6.638], [-7.794, -4.919, 6.638], [-9.635, -1.751, 6.705], [-2.708, -1.751, 6.705], [-1.087, 1.455, 6.784], [-8.015, 1.455, 6.784], [-4.202, 4.014, 6.606], [-7.524, -2.656, 6.606], [-11.722, -2.226, 7.593], [-4.795, -2.226, 7.593], [-6.146, 0.296, 7.666], [-13.073, 0.296, 7.666], [-2.836, 0.344, 7.735], [-9.763, 0.344, 7.735], [-1.162, 1.886, 8.756], [-8.089, 1.886, 8.756], [-4.503, 2.093, 8.892], [-7.825, -4.577, 8.892], [-9.31, -2.197, 8.924], [-5.988, 4.472, 8.924], [-3.275, 4.917, 9.601], [-6.598, -1.752, 9.601], [-2.845, 0.858, 9.661], [-9.772, 0.858, 9.661], [-11.433, -2.648, 9.783], [-4.506, -2.648, 9.783], [-6.309, 0.554, 9.878], [-9.631, -6.116, 9.878], [-4.647, 3.721, 10.001], [-7.963, -2.949, 9.977], [-11.142, -0.339, 10.09], [-4.212, -0.342, 10.051], [-1.477, 0.108, 10.715], [-8.418, 0.097, 10.708], [-2.958, 2.523, 10.749], [-9.889, 2.504, 10.74], [-9.71, -4.035, 10.87], [-6.379, 2.671, 10.852], [-4.751, 4.196, 11.917], [-8.074, -2.485, 11.857], [-11.47, -2.371, 12.15], [-4.577, -2.333, 12.072], [-5.98, 0.168, 12.151], [-12.922, 0.067, 12.238], [-3.305, 0.566, 12.852], [-10.256, 0.51, 13.019], [-9.759, -3.54, 12.785], [-6.544, 3.158, 12.759], [-8.076, -0.372, 12.945], [-1.177, -0.362, 12.97], [-3.042, 2.811, 13.041], [-6.347, -3.808, 12.984], [-11.596, -0.774, 13.298], [-4.699, -0.672, 13.25], [-11.133, -4.704, 13.388], [-7.904, 1.943, 13.217], [-5.21, 2.485, 13.887], [-8.383, -4.259, 13.816], [-9.67, -1.866, 13.791], [-2.972, -1.824, 13.803], [-13.318, -1.781, 14.103], [-6.406, -1.739, 13.853], [-10.328, 0.304, 15.914], [-11.603, 2.472, 15.897], [-13.113, 0.284, 15.988], [-14.615, -1.947, 15.986], [-12.798, 4.742, 15.905], [-14.403, 2.436, 15.914], [-15.882, 0.268, 16.024], [-17.349, -1.944, 15.89], [-19.004, -4.227, 15.965], [-15.601, 4.693, 15.855], [-17.091, 2.427, 16.076], [-18.678, 0.204, 15.962], [-20.207, -1.95, 15.893], [-19.773, 2.447, 15.947], [-21.402, 0.279, 16.014], [-10.168, 1.792, 17.988], [-11.378, 4.001, 17.969], [-12.939, 1.786, 18.002], [-14.502, -0.447, 18.056], [-12.572, 6.226, 18.015], [-14.148, 4.004, 17.975], [-15.692, 1.79, 18.044], [-17.292, -0.463, 18.045], [-18.832, -2.676, 17.997], [-11.72, -0.447, 18.017], [-16.909, 4.001, 18.093], [-18.491, 1.758, 18.084], [-20.038, -0.459, 18.055], [-16.072, -2.677, 18.007], [-21.232, 1.778, 18.038], [-10.323, 0.265, 20.169], [-11.524, 2.488, 20.169], [-13.094, 0.265, 20.169], [-14.663, -1.958, 20.169], [-12.726, 4.712, 20.169], [-14.295, 2.488, 20.169], [-15.864, 0.265, 20.169], [-17.434, -1.958, 20.169], [-19.003, -4.181, 20.169], [-15.497, 4.712, 20.169], [-17.066, 2.488, 20.169], [-18.635, 0.265, 20.169], [-20.204, -1.958, 20.169], [-19.837, 2.488, 20.169], [-21.406, 0.265, 20.169], [-10.2, 1.747, 22.297], [-11.402, 3.971, 22.297], [-12.971, 1.747, 22.297], [-14.54, -0.476, 22.297], [-12.604, 6.194, 22.297], [-14.173, 3.971, 22.297], [-15.742, 1.747, 22.297], [-17.311, -0.476, 22.297], [-18.88, -2.699, 22.297], [-11.769, -0.476, 22.297], [-16.944, 3.971, 22.297], [-18.513, 1.747, 22.297], [-20.082, -0.476, 22.297], [-16.109, -2.699, 22.297], [-21.284, 1.747, 22.297]]}, "run_times": ["search of a film's placings with PET-MAD (132 atoms): 151 s on 16 vCPUs (AMD EPYC).", "r²SCAN+rVV10 relaxation of a slab, 5 runs (60 to 132 atoms): 56 to 447 s each on 16 vCPUs (AMD EPYC, Intel Xeon).", "r²SCAN+rVV10 levels of a slab (132 atoms): 106 s on 16 vCPUs (Intel Xeon)."]}